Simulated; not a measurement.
{"subject": "AlN with P on 2.78% of the N sites (1.3×10²¹ cm⁻³)", "series": ["Dopants on 2.78% of the N sites of AlN (1.3×10²¹ cm⁻³)", "P on N in AlN"], "host": {"name": "AlN", "space_group": "P6_3mc", "conventional_vectors_ang": {"a": [3.107, 0.0, 0.0], "b": [-1.554, 2.691, 0.0], "c": [0.0, 0.0, 4.979]}, "about": "Its lattice was relaxed beforehand in our DFT code, with r²SCAN.", "conduction_edge_at": "Γ", "valence_edge_at": "Γ"}, "cell": {"about": "One neutral dopant in a periodic cell with the undoped lattice, so the dopants form an ordered array, all of them substitutional, with no pairs, clusters or compensating defects. It doesn't show whether so much can be dissolved, or how much of it would be active in a real sample. In particular, one neutral dopant can't form a negative DX centre by taking another's electron.", "formula": "Al36N35P", "nearest_dopants_apart_ang": 9.3, "vectors_ang": [[4.661, -8.072, 0.0], [-9.321, 0.0, 0.0], [0.0, 0.0, -9.958]]}, "structure": {"method": "r²SCAN in VASP 6.6.1 (our patched build), on a k-mesh of 3×3×3, through Γ, with our own optimiser. PBEsol first relaxed 6 starts with no symmetry in a cell of 72 atoms: the dopant on its site, with its neighbours moved out or in, with a bond broken in either of two ways, and shaken. r²SCAN then relaxed the lowest few there, each with the symmetry that it nearly had, and the best once more with no symmetry and a bond stretched. A form with less symmetry is taken only if it's lower by about 0.03 eV. In r²SCAN, a dopant whose valence differs from the replaced atom's began with a moment, and unless one is given lost it, or was lower without it. A hybrid's own relaxation, which wasn't run, might trap a carrier that this leaves free.", "site": "N site, beside 4 Al", "point_group": "3m", "keeps_the_site's_symmetry": true, "dopant's_move_ang": 0.05, "bonds_ang": ["Al 2.163", "Al 2.163", "Al 2.163", "Al 2.211"], "the_replaced_atom's_bonds_ang": ["Al 1.888", "Al 1.888", "Al 1.888", "Al 1.900"], "atoms_near_the_dopant_ang": ["P 0.000 0.000 0.000", "Al 1.759 -1.015 0.745", "Al -1.759 -1.015 0.745", "Al 0.000 2.031 0.745", "Al 0.000 0.000 -2.211", "Al 0.000 0.000 3.079", "N 1.596 -0.922 -2.545", "N -1.596 -0.922 -2.545", "N 0.000 1.843 -2.545", "N -3.156 -0.006 0.044", "N 3.156 -0.006 0.044", "N 1.584 -2.730 0.044", "N -1.583 -2.730 0.044", "N -1.573 2.737 0.044", "N 1.573 2.737 0.044", "N 1.599 -0.923 2.617", "N -1.599 -0.923 2.617", "N 0.000 1.846 2.617", "Al -3.100 -0.010 -1.861", "Al 3.100 -0.010 -1.861", "Al 1.558 -2.680 -1.861", "Al -1.559 -2.680 -1.861", "Al -1.541 2.690 -1.861", "Al 1.541 2.690 -1.861", "Al 0.000 -3.583 0.629", "Al -3.103 1.791 0.629", "Al 3.103 1.791 0.629"]}, "lattice_strain": {"method": "r²SCAN in VASP 6.6.1 (our patched build): the doped cell's stress, less the undoped cell's and corrected for the plane waves' cutoff and the forces left on its atoms, over the host's stiffness. This is the strain that would free the cell, to first order, averaged over the dopant's orientations. It includes the free carriers' own effect. The bands below are at the undoped lattice, and the gap's further change is the undoped host's under this strain, in r²SCAN.", "known_error": "Against measured lattices, for 17 dopants in Si, Ge, diamond, GaAs, GaSb and two oxides, the median error in the strain over the dopants' density was 0.25 Å³, or 9%, with every sign right, which passed our check. In those oxides, Nb's in SrTiO₃ was 1% too large, and Sn's in In₂O₃ 37% too small. It has no layered host.", "mean_linear_strain_percent": 0.697, "by_axis_percent": {"across c": 0.686, "along c": 0.72}, "linear_strain_over_the_dopants'_density_ang3": 5.22, "gap's_further_change_eV": -0.19}, "bands": {"method": "Each method is a self-consistent run in VASP 6.6.1 (our patched build) on the structure above, with a Gaussian smearing of 0.08 eV and no spin–orbit coupling. Our own script unfolds its orbitals by projecting them on the host's Bloch states. A doped cell's band edge is where most of the weight of the host's edge state has gone, so the dopant's own states may lie in the gap beyond it. Where the dopant splits degenerate states, an edge or valley is the mean of those that fold onto one k-point of the cell. Changes are from the same cell with no dopant, and an edge's own shift is against the mean potential at the cores of the host's atoms beyond the dopant's neighbours. A share on an atom is that of the weight within all the atoms' spheres. Carriers count as free where over half of their orbital (or 35%, if that gives a whole number of them) lies on the host's few states nearest the edge, or nearly all on its nearest dozen, and the edge itself holds some. Two filled orbitals that share one such state evenly count as one. The plane waves reach 430 eV, with the PAW files Al_GW, N_GW and P_GW. The array folds host states near the conduction edge onto each other, and the dopant's self-consistent potential mixes them. The scattering potential is the root-mean-square matrix element between those that first become nearly level, about 0.80 eV from the edge and 0.63 Å⁻¹ apart, times the cell's volume. Where a second band is nearly level at the same wavevector, the mean includes the element with it too, which may be zero by symmetry. In the Born approximation the rate of scattering between them goes as its square. It isn't a mobility, and says nothing of scattering between other states. It's left out where the dopant mixes them strongly with further levels. Levels are from the doped cell's valence edge, and their ranges are over the k-points that were run. The dopant's own are the states with over a quarter of their weight on it, within the energies that were looked at. For these levels, an edge that isn't well defined is taken as the undoped cell's, aligned by the potential at the cores, or, in a cell with no free carriers or partly filled band, as its lowest empty level, if that is higher.", "known_error": "For 11 isovalent dopants in tetrahedral hosts and In₂O₃, HSE06's change of gap, with the lattice free, always had the measured sign, and a median error of 0.02 eV, or 18% (15 to 34% in the meta-GGAs). It missed our check on the differences between one host's dopants. In our tests on F in ZnO and Al in Si, a cutoff of 620 eV with finer grids moved the meta-GGAs' change of gap, Fermi level and mass by at most 1%. For Al in 54 atoms of Si, a finer k-mesh moved HSE06's by 3%, 1% and under 1%. The array's shape matters. For 147 dopants in two shapes of cell, scaled to one concentration, r²SCAN's change of gap differed by a median of 0.012 eV (28% of it), and for one in ten by over 0.04 eV, or more than its own size.", "HSE06, a screened hybrid": {"k_mesh": "2×2×2, shifted off Γ", "spin": "It was run without spin.", "outcome": "It gives no free carriers.", "undoped_gap_eV": 5.582, "conduction_edge": {"shift_eV": 0.005, "weight_kept_percent": 92, "on_the_dopant_percent": 0.9}, "valence_edge": {"note": "It isn't well defined, since the dopant spreads its weight over levels that lie well apart.", "split_between": [{"shift_eV": -0.226, "weight_percent": 67}, {"shift_eV": 0.596, "weight_percent": 30}]}, "gap_between_the_cell's_filled_and_empty_bands_at_the_k_points_run_eV": 4.737, "conduction_band_at_the_level_that_one_electron_for_each_dopant_would_reach": {"slope_over_the_undoped_band's": 0.98, "at_each_pair_of_k_points": [0.96, 0.97, 0.97, 0.99], "with_only_the_seven_nearest_put_down_to_the_array": 0.94, "with_the_array's_own_slowing": 0.79, "weight_kept_percent": 84, "on_the_dopant_percent": 2.0, "mostly_in_its_shell": "d", "on_the_replaced_atom_when_undoped_percent": 0.9}, "scattering_potential_for_electrons_eV_ang3": 60.0, "impurity_bands_in_the_gap": [{"range_at_its_few_k_points_eV": [0.27, 0.6], "on_the_dopant_percent": 40, "on_its_neighbours_percent": 15, "can_hold_electrons": 2}, {"range_at_its_few_k_points_eV": [0.6, 0.85], "on_the_dopant_percent": 37, "on_its_neighbours_percent": 14, "can_hold_electrons": 4}], "dopant's_own_levels": [{"shell": "p", "range_at_its_few_k_points_eV": [0.27, 0.27], "on_the_dopant_percent": 40}, {"shell": "p", "range_at_its_few_k_points_eV": [0.54, 0.85], "on_the_dopant_percent": 37}], "energies_looked_at_eV": [-1.2, 7.9], "notes": ["Its k-mesh is too coarse to give a wide band's mean level or filling, and may part one such band into several entries."]}, "r²SCAN, a meta-GGA": {"k_mesh": "6×6×6, shifted off Γ", "spin": "It was run without spin.", "outcome": "It gives no free carriers.", "undoped_gap_eV": 4.882, "conduction_edge": {"shift_eV": 0.012, "weight_kept_percent": 92, "on_the_dopant_percent": 0.8}, "valence_edge": {"note": "It isn't well defined, since the dopant spreads its weight over levels that lie well apart.", "split_between": [{"shift_eV": -0.227, "weight_percent": 64}, {"shift_eV": 0.51, "weight_percent": 34}]}, "gap_between_the_cell's_filled_and_empty_bands_at_the_k_points_run_eV": 4.131, "conduction_band_at_the_level_that_one_electron_for_each_dopant_would_reach": {"slope_over_the_undoped_band's": 0.97, "at_each_pair_of_k_points": [0.96, 0.97, 0.96, 0.99], "with_only_the_seven_nearest_put_down_to_the_array": 0.94, "with_the_array's_own_slowing": 0.79, "weight_kept_percent": 83, "on_the_dopant_percent": 2.1, "mostly_in_its_shell": "d", "on_the_replaced_atom_when_undoped_percent": 1.0}, "scattering_potential_for_electrons_eV_ang3": 61.0, "impurity_bands_in_the_gap": [{"mean_eV": 0.51, "range_eV": [0.17, 0.76], "filled_percent": 100, "on_the_dopant_percent": 36, "on_its_neighbours_percent": 14, "can_hold_electrons": 6}], "dopant's_own_levels": [{"shell": "p", "lies": "in the gap", "mean_eV": 0.51, "range_eV": [0.17, 0.76], "filled_percent": 100, "on_the_dopant_percent": 36}], "energies_looked_at_eV": [-1.4, 7.3]}, "TASK, a meta-GGA made for band gaps": {"k_mesh": "6×6×6, shifted off Γ", "spin": "It was run without spin.", "outcome": "It gives no free carriers.", "undoped_gap_eV": 5.876, "conduction_edge": {"shift_eV": 0.001, "weight_kept_percent": 91, "on_the_dopant_percent": 0.8}, "valence_edge": {"note": "It isn't well defined, since the dopant spreads its weight over levels that lie well apart.", "split_between": [{"shift_eV": -0.233, "weight_percent": 64}, {"shift_eV": 0.541, "weight_percent": 33}]}, "gap_between_the_cell's_filled_and_empty_bands_at_the_k_points_run_eV": 5.081, "conduction_band_at_the_level_that_one_electron_for_each_dopant_would_reach": {"slope_over_the_undoped_band's": 0.95, "at_each_pair_of_k_points": [0.93, 0.94, 0.94, 0.97], "with_only_the_seven_nearest_put_down_to_the_array": 0.91, "with_the_array's_own_slowing": 0.75, "weight_kept_percent": 82, "on_the_dopant_percent": 3.3, "mostly_in_its_shell": "d", "on_the_replaced_atom_when_undoped_percent": 1.0}, "scattering_potential_for_electrons_eV_ang3": 78.0, "impurity_bands_in_the_gap": [{"mean_eV": 0.54, "range_eV": [0.21, 0.8], "filled_percent": 100, "on_the_dopant_percent": 37, "on_its_neighbours_percent": 13, "can_hold_electrons": 6}], "dopant's_own_levels": [{"shell": "p", "lies": "in the gap", "mean_eV": 0.54, "range_eV": [0.21, 0.8], "filled_percent": 100, "on_the_dopant_percent": 37}], "energies_looked_at_eV": [-1.2, 8.3]}, "LAK, a meta-GGA made for gaps and bonding": {"k_mesh": "6×6×6, shifted off Γ", "spin": "It was run without spin.", "outcome": "It gives no free carriers.", "undoped_gap_eV": 5.365, "conduction_edge": {"shift_eV": -0.003, "weight_kept_percent": 91, "on_the_dopant_percent": 0.7}, "valence_edge": {"note": "It isn't well defined, since the dopant spreads its weight over levels that lie well apart.", "split_between": [{"shift_eV": -0.228, "weight_percent": 63}, {"shift_eV": 0.497, "weight_percent": 34}]}, "gap_between_the_cell's_filled_and_empty_bands_at_the_k_points_run_eV": 4.629, "conduction_band_at_the_level_that_one_electron_for_each_dopant_would_reach": {"slope_over_the_undoped_band's": 0.96, "at_each_pair_of_k_points": [0.95, 0.95, 0.95, 0.98], "with_only_the_seven_nearest_put_down_to_the_array": 0.92, "with_the_array's_own_slowing": 0.75, "weight_kept_percent": 81, "on_the_dopant_percent": 2.2, "mostly_in_its_shell": "d", "on_the_replaced_atom_when_undoped_percent": 0.9}, "scattering_potential_for_electrons_eV_ang3": 70.0, "impurity_bands_in_the_gap": [{"mean_eV": 0.49, "range_eV": [0.15, 0.73], "filled_percent": 100, "on_the_dopant_percent": 36, "on_its_neighbours_percent": 14, "can_hold_electrons": 6}], "dopant's_own_levels": [{"shell": "p", "lies": "in the gap", "mean_eV": 0.49, "range_eV": [0.15, 0.73], "filled_percent": 100, "on_the_dopant_percent": 36}], "energies_looked_at_eV": [-1.4, 7.7]}, "agreement": "The methods agree on the number of free carriers."}, "run_times": ["PBEsol relaxation of a doped cell in VASP, 6 runs (72 atoms): 138 to 238 s each on 8 vCPUs (AMD EPYC, Intel Xeon).", "r²SCAN relaxation of a doped cell in VASP (72 atoms): 516 s on 16 vCPUs (Intel Xeon).", "r²SCAN relaxation of a doped cell in VASP (72 atoms): 977 s on 32 vCPUs (Intel Xeon).", "r²SCAN stress of the doped cell in VASP (72 atoms): 1,023 s on 32 vCPUs (AMD EPYC).", "r²SCAN stress of the undoped cell in VASP (72 atoms): 501 s on 32 vCPUs (AMD EPYC).", "r²SCAN bands of the doped cell in VASP (72 atoms): 682 s on 32 vCPUs (AMD EPYC).", "r²SCAN bands of the undoped cell in VASP (72 atoms): 429 s on 32 vCPUs (AMD EPYC).", "TASK bands of the doped cell in VASP (72 atoms): 658 s on 32 vCPUs (AMD EPYC).", "TASK bands of the undoped cell in VASP (72 atoms): 455 s on 32 vCPUs (Intel Xeon).", "LAK bands of the doped cell in VASP (72 atoms): 503 s on 32 vCPUs (Intel Xeon).", "LAK bands of the undoped cell in VASP (72 atoms): 453 s on 32 vCPUs (Intel Xeon).", "HSE06 bands of the doped cell in VASP (72 atoms): 1,709 s on 32 vCPUs (AMD EPYC).", "HSE06 bands of the undoped cell in VASP (72 atoms): 1,860 s on 32 vCPUs (AMD EPYC)."]}